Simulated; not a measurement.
{"formula": "CdIn4As4Se", "space_group": "R3m", "property": "spin–orbit splittings at the band edges", "method": {"name": "r²SCAN with spin–orbit coupling", "program": "dft", "known_error": "In our tests on 11 semiconductors with no atom heavier than tellurium, r²SCAN's split-off energies were typically 5% under the measured ones (in Carrier and Wei, arXiv:cond-mat/0403409), while its gaps are usually too narrow, and its spin splittings have had only one test against measurement (Sakano et al., arXiv:1205.3005)."}, "notes": ["The bands, and so the gap, were made self-consistent with spin–orbit coupling, with no atom moved."], "caution": "Some of these results are doubtful; see the notes after them.", "structure": {"cell": {"a": 4.3, "c": 52.848}, "sites": [["Cd", "3a", 0, 0, 0], ["In", "3a", 0, 0, 0.1983], ["In", "3a", 0, 0, 0.3986], ["In", "3a", 0, 0, 0.5978], ["In", "3a", 0, 0, 0.7984], ["As", "3a", 0, 0, 0.049], ["As", "3a", 0, 0, 0.2484], ["As", "3a", 0, 0, 0.4488], ["As", "3a", 0, 0, 0.8486], ["Se", "3a", 0, 0, 0.6474]], "relaxed_in": "r²SCAN+rVV10", "starting_structure": "a calculated one, made by putting other elements into a structure from the Materials Project or the Crystallography Open Database and relaxing it with the learned potential PET-OMat"}, "values": {"r²SCAN_gap_without_the_coupling_eV": 0.16, "r²SCAN_gap_with_the_coupling_eV": 0.06, "valence_top_at": "Γ", "conduction_bottom_at": "Γ", "valence_spin_splitting_meV": 0, "valence_spin_splitting_coefficient_α_eV_Å": 0.1, "conduction_spin_splitting_meV": 2, "conduction_spin_splitting_coefficient_α_eV_Å": 0.9}, "ground_state": {"method": "r²SCAN+rVV10", "program": "dft", "energy_above_hull_meV_per_atom": 8, "magnetic_order": "none"}, "notes_on_the_results": {"notes": ["In so narrow a gap the coupling may have inverted the bands, which this calculation doesn't check.", "r²SCAN's gap with the coupling, 0.06 eV, is well under HSE06's with spin–orbit coupling, 0.31, which can make the spin splittings many times too large.", "Without the coupling, the valence edge at Γ has three levels within 191 meV. With it, the second pair of levels there lies 132 meV lower than the first, and the third 387 meV lower. The closest fit to one threefold level has a split-off energy of 275 meV. That doesn't count as a value, since without the coupling another level lies only 201 meV beyond them, and may be among those pairs.", "Without the coupling, the conduction edge isn't a threefold level that lies clear of the other bands, so it gets no split-off energy.", "Spins at the valence edge: the band's two branches lie within 1 meV of each other. Near Γ they part by 2αk, with a linear coefficient α of 0.10 eV Å across [2 1 −3] and next to nothing along it. The two branches carry next to no spin. What they have is about 2% of a full spin, and its share on one axis, 50%, doesn't count.", "Spins at the conduction edge: the band's two branches lie 2.2 meV apart. Near Γ they part by 2αk, with a linear coefficient α of 0.90 eV Å across [0 0 1] and next to nothing along it. The spins circle round the point at right angles to k, in Rashba's pattern. Their component along any one axis makes up at most 50% of their squared length, with each direction of k weighted by its splitting squared.", "The remaining notes are on the crystal's structure and ground state.", "In r²SCAN+rVV10, a gap as narrow as this crystal's is often half the real one, or less."]}, "run_times": {"this_property": ["r²SCAN single point, 2 runs (10 atoms): 4 s (49 k-points) and 25 s (169 k-points) on 4 vCPUs (AMD EPYC).", "r²SCAN single point with band energies, 3 runs (10 atoms, 100 k-points): from 18 s (bands at 3 k-points) to 61 s (bands at 55 k-points) on 4 vCPUs (AMD EPYC), summing to 1.8 min.", "r²SCAN+SOC single point with band energies (10 atoms, 64 k-points, with a search for the band edges): 94 s on 16 vCPUs (AMD EPYC).", "Together these used 34 vCPU-minutes."]}}